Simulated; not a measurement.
{"formula": "Hf2Rh", "space_group": "Fd-3m", "property": "electric field gradients and quadrupole couplings", "method": {"name": "r²SCAN", "program": "dft", "known_error": "In our tests on 74 crystals, 83 quadrupole couplings of various elements lay typically 10% from the measured ones, and within 25% four times in five, though small ones can be far off."}, "notes": ["The gradients are for atoms at rest. Vzz is the tensor's principal value of largest size. A coupling is the size of eQVzz/h, for the isotope's tabulated quadrupole moment Q (Stone, IAEA, INDC(NDS)-0833, 2021). A site's number counts its element's sites in the structure's order.", "Spin–orbit coupling is left out, which can move the gradients at and beside Hf. In our tests it moved some heavy elements' by next to nothing, and Bi's in Bi₂Se₃ by over half."], "caution": "Some of these results are doubtful; see the notes after them.", "values": {"sites": {"Hf1": {"Vzz_1e21_V_per_m2": -0.8, "asymmetry": 0.0, "Vzz_axis": "along ⟨111⟩", "isotope": "177Hf", "quadrupole_coupling_size_MHz": 65.5, "highest_NQR_line_MHz": 14.0}, "Hf2": {"Vzz_1e21_V_per_m2": -25.4, "asymmetry": 0.35, "Vzz_axis": "along ⟨110⟩ (towards a neighbouring Rh)", "isotope": "177Hf", "quadrupole_coupling_size_MHz": 2067, "highest_NQR_line_MHz": 438}, "Rh": {"Vzz_1e21_V_per_m2": 9.9, "asymmetry": 0.0}}}, "structure": {"origin_choice": 2, "cell": {"a": 12.304}, "sites": [["Hf", "16c", 0, 0, 0], ["Hf", "48f", 0.4389, 0.125, 0.125], ["Rh", "32e", 0.2218, 0.2218, 0.2218]], "relaxed_in": "r²SCAN", "starting_structure": "a calculated one from the Materials Project"}, "ground_state": {"method": "r²SCAN", "program": "dft", "energy_above_hull_meV_per_atom": 0, "magnetic_order": "none"}, "notes_on_the_results": {"notes": ["At Rh, a coarser mesh of k-points may change the gradient by up to a quarter, or by 0.04 × 10²¹ V/m² where it is small."]}, "run_times": {"this_property": ["r²SCAN single point with electric field gradients (24 atoms, 432 k-points): 25 s on 16 vCPUs (AMD EPYC).", "r²SCAN single point with electric field gradients (24 atoms, 6×6×6 k-mesh): 64 s on 4 vCPUs (AMD EPYC).", "Together these used 11 vCPU-minutes."]}}